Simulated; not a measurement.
{"property": "capture of carriers at a defect's level", "host": "β-Ga₂O₃", "formula": "Ga2O3", "space_group": "C2/m", "defect": "a vacancy of Ga next to an interstitial H", "symbol": "v_Ga–H_i", "level": "(0/-1)", "lies_on": "site 1 of Ga's 2 kinds (4 O at a mean 1.84 Å in the crystal)", "series": ["Capture at the levels of v_Ga–H_i in β-Ga₂O₃", "Capture at the (0/-1) level of v_Ga in β-Ga₂O₃, alone and with a neighbouring defect", "Capture at the (0/-1) level of H_i in β-Ga₂O₃, alone and with a neighbouring defect"], "method": "Every value is calculated by DFT, and not measured, in our plane-wave PAW DFT code. Each is under its method's name: the screened hybrid HSE06; DD-r²SCAN, which is r²SCAN with a share of 1/ε∞ = 0.265 of unscreened exact exchange; the middle-range hybrid HISS; or plain r²SCAN, whose gap is too narrow. The cell has 170 sites, on r²SCAN's lattice, with one mean-value k-point and smooth cutoffs centred on 510 eV (HSE06 and HISS) and 540 eV (DD-r²SCAN and r²SCAN). Each charge's start came from a search of many sites, shapes and spins in r²SCAN and HSE06, on an earlier build. HSE06 relaxed those starts. To find two states that a downhill path joins, one charge's structure is then given the other charge and relaxed. Each method relaxed both states at those spins, and followed each along the line through the minima, with closed shells kept unpolarised. Lower electronic states were searched for at both minima's structures, and not at the other points. The points take a looser SCF tolerance than the default, which moved a test's energy by under 0.2 meV. Where the carrier leaves its orbital on the defect, the difference of the two curves is extended as a straight line. Levels have Kumagai and Oba's correction (Phys. Rev. B 89, 195205), and count from that method's own band edges. The ions beyond the cell are added, as a second vibration that a point charge displaces, to the relaxation energies, Huang–Rhys factors, light, barriers and cross-sections. Cross-sections follow Alkauskas, Yan and Van de Walle (Phys. Rev. B 90, 075202), on each method's anharmonic curves. All take HSE06's electron–phonon coupling with the bands within 26 meV of the edge, uncorrected for the cell's charge, and a point charge's Sommerfeld factor at HSE06's harmonic mean mass. That analysis is by our own code. There is no spin–orbit coupling, dispersion term, vibrational entropy or narrowing of the gap by vibrations.", "lab_check": {"result": "This kind missed most of the marks that were set before it was compared with measurements. Only its levels passed. The figures are HSE06's, mostly for Si, Ge and GaN, and no gate oxide or silicon nitride was checked.", "levels": "Passed in HSE06 and DD-r²SCAN, and missed in the other two. 55 of 57 were found, and missed by 0.13 eV on average (10% of the gap), and by up to 0.67. DD-r²SCAN's missed by 0.13, HISS's by 0.18 and r²SCAN's by 0.28. Differences within a host missed by 0.14 eV, which is 90% of their mean size, though those over 0.2 eV had the right sign in 93% of pairs. The only three in oxides (Ga₂O₃ and ZnO) were all about 0.4 eV too shallow (34 to 71% of their depth). HSE06's gaps of GaN and AlN are 8% too narrow, and the other hybrids' 5 to 16% too wide. Oxides' gaps may be further off.", "relaxation_energies": "Missed. 20 were too large by 0.17 eV on average (53% of the measured mean), as an offset and not a factor, and the other hybrids' were larger still. In GaN about 0.07 eV of that comes from how the measured ones are defined. Changes within a host were good to 28%, and those over 0.1 eV had the right sign in 96% of pairs. Ten phonon energies were 37% too low, largely as they leave out the ions beyond the cell.", "light": "Missed. All 16 energies were too low, by 0.45 eV on average (17%; DD-r²SCAN's missed by 12% and HISS's by 11%) and by up to 1.3 in ZnO, though changes over 0.2 eV within a host all had the right sign. Ten widths in GaN were within 11% on average, but their order was unreliable.", "cross_sections": "Missed badly. 30 of 44 got a value. The 16 that release under three times their relaxation energy were off by a median factor of 10, and by up to 10⁵. The other 14 were off by a median factor of about 6,000, and by up to 10¹⁰ or more, nearly all too low, as were all 7 at attractive centres.", "barriers": "Missed. The cross-sections' own had a value for only 11, which missed by 0.02 eV on average, or as much as their size. Of the 16 classical barriers on the curves, 8 were under 0.1 eV, and the rest were 0.12 to 2.3 eV. So a high barrier or a small cross-section here doesn't show that the real capture is slow."}, "known_error": "A random sample, of 69 levels of 25 defects, was repeated in HSE06 in a cell about twice as large, at one k-point. In gaps over 2 eV the levels moved by 0.3% of the gap on average, the relaxation energies by 1.5% of their mean and the barriers by 5% of theirs. In narrower gaps those were 1.3%, 7% and 27%, the last mostly in a few cases. Cross-sections typically moved under twofold, but at worst by over 10⁵ (in Ge). By the later, fuller set of those repeats, about one in nine distances between the minima, and one in seven Huang–Rhys factors, moved by 10% or more. Searching 26 crossings in all coordinates changed their barriers by about 20% of their mean, and lowered 5 by over 0.1 eV. In a small cell, VASP's HSE06 repeated 172 sums of the two relaxation energies to 0.3% of their mean in the wider gaps, and to 0.5% in the narrower. In one more it ended in another electronic state, and was 55% higher. A barrier that rests on an extended curve is rough. Searching 61 defects again, with three times the random moves, found a lower state at 7 of their 183 stable charges (4%).", "definitions": "Q is the mass-weighted distance along the straight line from the higher charge's minimum (x = 0) to the lower's (x = 1). A charge's relaxation energy is its energy at the other's structure above its own minimum. Its phonon energy is from the cell's curvature along Q about that minimum, and its Huang–Rhys factor counts the phonons in its relaxation. A barrier on the curves is the least classical energy at which the two states meet, with the carrier at its band's edge. Tunnelling or a crossing off the line can make a real activation energy far lower, and a repulsive centre's field adds to it. Marcus's is (released − λ)²/4λ, for the mean relaxation energy λ, where the two are within twofold. A capture is inverted if it releases more than the final charge's relaxation energy. Light's energies are vertical ones, between the level and that band's edge. They're given where they lie in the gap and both charges keep the carrier on the defect, and don't show that it glows. A width is at half height, for a Gaussian. It takes one vibration along the line for all those in the cell, and so is narrower than they would give wherever soft and stiff ones both take part. A cross-section is for direct capture by many phonons alone, into one final structure, and is the coefficient over √(3kT/m), with the density-of-states mass. It leaves out capture through excited or hydrogen-like states, other vibrations, Auger capture and light, so a real one can be far larger. The carrier is taken to be in its band, though many oxides trap holes by themselves. A host's atom between the sites, with an empty site beside it, has sometimes just swung aside by about 1 Å, with its bonds whole. A small v is a vacancy.", "notes_with_values_in_HSE06_unless_they_name_another_method": ["In this host HSE06 traps a hole with no defect, about 0.24 eV from its band's edge. So a defect binds one only by as much as its level is deeper than that.", "Some of these results are doubtful; see the notes after them."], "band_gap_eV": {"HSE06": 4.21, "DD-r²SCAN": 5.54, "HISS": 5.39, "r²SCAN": 3.02}, "level_above_valence_band_eV": {"HSE06": 1.06, "DD-r²SCAN": 1.78, "HISS": 1.57, "r²SCAN": 0.35}, "distance_between_the_minima_u½Å": {"HSE06": 2.64, "DD-r²SCAN": 2.67, "HISS": 2.78, "r²SCAN": 2.26}, "longest_move_of_an_atom_Å": {"HSE06": 0.23, "DD-r²SCAN": 0.24, "HISS": 0.23, "r²SCAN": 0.18}, "part_of_each_relaxation_energy_from_ions_beyond_the_cell_eV": 0.3, "states": [{"charge": 0, "net_spin_μB": 2, "structure_in_HSE06": "One Ga lies between the sites, with 6 O at 1.88 to 2.04 Å. One H lies between the sites, with 1 O at 0.96 Å. A 4-fold site of Ga is empty, 1.87 Å from the Ga and 0.98 Å from the H. A 4-fold site of Ga is empty, 1.75 Å from the Ga and 4.54 Å from the H. The two empty sites are 3.61 Å apart. Those two atoms are 2.80 Å apart.", "relaxation_is_a_rough_one_from_an_extended_curve_in": "r²SCAN", "relaxation_energy_eV": {"HSE06": 1.0, "DD-r²SCAN": 1.24, "HISS": 1.34, "r²SCAN": 0.67}, "phonon_energy_meV": {"HSE06": 34, "DD-r²SCAN": 35, "HISS": 35, "r²SCAN": 28}, "Huang_Rhys_factor": {"HSE06": 24.0, "DD-r²SCAN": 30.0, "HISS": 34.0, "r²SCAN": 17.0}}, {"charge": -1, "net_spin_μB": 1, "structure_in_HSE06": "One Ga lies between the sites, with 6 O at 1.95 to 2.05 Å. One H lies between the sites, with 1 O at 0.97 Å. A 4-fold site of Ga is empty, 1.86 Å from the Ga and 0.99 Å from the H. A 4-fold site of Ga is empty, 1.75 Å from the Ga and 4.53 Å from the H. The two empty sites are 3.61 Å apart. Those two atoms are 2.80 Å apart.", "relaxation_energy_eV": {"HSE06": 1.52, "DD-r²SCAN": 1.59, "HISS": 1.63, "r²SCAN": 1.05}, "phonon_energy_meV": {"HSE06": 37, "DD-r²SCAN": 39, "HISS": 39, "r²SCAN": 37}, "Huang_Rhys_factor": {"HSE06": 36.0, "DD-r²SCAN": 37.0, "HISS": 38.0, "r²SCAN": 24.0}}], "electron_capture": {"reaction": "v_Ga–H_i(0) + e⁻ → v_Ga–H_i(-1)", "centre": "neutral", "energy_released_eV": {"HSE06": 3.15, "DD-r²SCAN": 3.77, "HISS": 3.82, "r²SCAN": 2.67}, "barrier_rests_on_an_extended_curve_in": "HSE06, DD-r²SCAN, HISS and r²SCAN", "Marcus's_barrier_eV": {"HSE06": 0.71, "DD-r²SCAN": 0.98, "HISS": 0.92, "r²SCAN": 0.94}, "emitted_light_eV": {"HSE06": 1.63, "DD-r²SCAN": 2.18, "HISS": 2.19, "r²SCAN": 1.62}, "its_width_at_0_K_eV": {"HSE06": 0.65, "DD-r²SCAN": 0.66, "HISS": 0.65, "r²SCAN": 0.53}, "absorbed_light_that_frees_the_carrier_eV": {"HSE06": 4.15, "DD-r²SCAN": 5.0, "HISS": 5.16}, "doubts_on_the_cross_section": "The coupling along the line is very weak, as it is where symmetry forbids it, so other vibrations, or a band just past the edge, may carry the capture.", "direct_multiphonon_cross_section_at_300_K_cm²": {"HSE06": 7.9e-23, "DD-r²SCAN": "under 1e-24", "HISS": "under 1e-24", "r²SCAN": 1.6e-24}, "in_HSE06": {"coupling_eV_per_u½Å": 0.0015, "coupling_taken_at": "v_Ga–H_i(0)", "Sommerfeld_factor_at_300_K": 1.0, "coefficient_at_300_K_cm³_per_s": 1.8e-15, "cross_section_cm²": {"150 K": 8.9e-24, "450 K": 5.4e-22}, "its_activation_energy_near_300_K_eV": 0.11}}, "hole_capture": {"reaction": "v_Ga–H_i(-1) + h⁺ → v_Ga–H_i(0)", "centre": "attractive", "energy_released_eV": {"HSE06": 1.06, "DD-r²SCAN": 1.78, "HISS": 1.57, "r²SCAN": 0.35}, "barrier_rests_on_an_extended_curve_in": "HSE06, DD-r²SCAN, HISS and r²SCAN", "barrier_on_the_curves_eV": {"HSE06": 0.0, "DD-r²SCAN": 0.05, "HISS": 0.02, "r²SCAN": 0.04}, "Marcus's_barrier_eV": {"HSE06": 0.01, "DD-r²SCAN": 0.02, "HISS": 0.0, "r²SCAN": 0.08}, "emitted_light_eV": {"HSE06": 0.06, "DD-r²SCAN": 0.54, "HISS": 0.23}, "absorbed_light_that_frees_the_carrier_eV": {"HSE06": 2.58, "DD-r²SCAN": 3.36, "HISS": 3.2, "r²SCAN": 1.4}, "doubts_on_the_cross_section": "A value over 1.1e-14 cm² passes what s-wave scattering allows at 300 K, so it only shows that the capture is very fast.", "direct_multiphonon_cross_section_at_300_K_cm²": {"HSE06": 7e-14, "DD-r²SCAN": 1.9e-14, "HISS": 5.5e-14, "r²SCAN": 1.4e-14}, "its_range_among_the_hybrids_in_decades": 0.6, "in_HSE06": {"coupling_eV_per_u½Å": 0.009, "coupling_taken_at": "v_Ga–H_i(0)", "Sommerfeld_factor_at_300_K": 28.0, "coefficient_at_300_K_cm³_per_s": 4.2e-07, "cross_section_cm²": {"150 K": 1.6e-13, "450 K": 4.1e-14}, "its_activation_energy_near_300_K_eV": -0.03}}, "agreement_between_methods": {"the_level_lies": {"in the gap's lower half": "HSE06, DD-r²SCAN, HISS and r²SCAN"}, "the_lower_barrier_on_the_curves_is": {"the hole's": "HSE06, DD-r²SCAN, HISS and r²SCAN"}, "the_electron's_capture_is": {"inverted": "HSE06, DD-r²SCAN, HISS and r²SCAN"}, "the_hole's_capture_is": {"inverted": "HSE06, DD-r²SCAN and HISS", "not inverted": "r²SCAN"}, "range_of_λ_among_the_hybrids_as_percent_of_its_mean": 16}, "atoms_in_HSE06": {"orbital_that_takes_the_carrier": "By Löwdin's projections at x = 0.5 and one k-point, which can make like atoms differ, it has 43% on O5 (mostly p) and 41% on O4 (mostly p), and 1% on the half of the atoms that is furthest from the defect.", "bonds_and_near_distances_that_change_most_Å_from_0_to_-1": ["O4–O5 2.30 → 2.72", "O1–O4 3.181 → 2.997", "O6–O5 3.178 → 3.055", "O3–O5 2.971 → 2.861", "Ga5–O5 2.020 → 1.915", "O4–Ga6 2.018 → 1.924", "O2–Ga1 1.915 → 1.989", "Ga1–O3 1.882 → 1.945", "Ga3–O5 1.873 → 1.819", "Ga4–O4 1.871 → 1.825"], "shortest_distances_between_a_vacancy's_neighbours_Å": ["O–O 2.92 → 2.81 (3.04 in the perfect crystal)", "O–O 2.97 → 2.86 (3.04 in the perfect crystal)", "O–O 2.88 → 2.96 (2.96 in the perfect crystal)", "O–O 2.89 → 2.99 (2.96 in the perfect crystal)", "O–O 2.95 → 2.96 (2.96 in the perfect crystal)", "O–O 2.97 → 2.99 (2.95 in the perfect crystal)"], "columns": "atom | place at x = 0, in Å from the defect's middle | move to x = 1, in Å | moments at x = 0 and 1, in μB | Bader charges likewise", "nearest_atoms": ["H1 | -0.56 0.04 -1.99 | 0.07 -0.08 -0.02 | 0.00 0.00 | 0.62 0.63", "Ga1 | 0.20 0.08 0.70 | 0.00 -0.14 0.00 | 0.00 0.00 | 2.06 2.05", "O1 | -0.99 -0.04 -2.86 | 0.02 -0.01 0.00 | 0.00 0.00 | -1.29 -1.30", "O2 | 0.50 1.35 -0.70 | 0.01 -0.01 0.03 | 0.00 0.00 | -1.34 -1.34", "O3 | -0.18 1.39 2.00 | 0.01 -0.02 -0.03 | 0.01 0.01 | -1.33 -1.33", "O4 | 0.46 -1.56 -0.47 | 0.06 0.09 -0.20 | 0.46 0.00 | -1.06 -1.34", "O5 | -0.11 -1.57 1.76 | -0.07 0.08 0.20 | 0.48 0.01 | -1.03 -1.33", "O6 | 1.37 -0.06 4.14 | 0.03 -0.01 0.02 | 0.88 0.88 | -0.72 -0.73", "O7 | 2.18 -0.05 0.85 | 0.01 -0.01 0.00 | 0.00 0.00 | -1.35 -1.36", "O8 | -1.82 -0.05 0.44 | -0.02 -0.01 0.00 | 0.00 0.00 | -1.36 -1.36", "Ga2 | -0.62 1.50 -3.99 | 0.00 -0.01 0.01 | 0.00 0.00 | 2.05 2.05", "Ga3 | 0.93 -3.04 2.29 | -0.07 0.08 0.00 | 0.01 0.00 | 1.99 1.98", "Ga4 | -0.56 -3.04 -0.98 | 0.06 0.09 0.00 | 0.01 0.00 | 1.99 1.98", "Ga5 | -2.13 -1.56 1.71 | 0.05 0.00 0.05 | 0.01 0.00 | 2.04 2.03", "Ga6 | 2.48 -1.56 -0.42 | -0.05 0.01 -0.05 | 0.01 0.00 | 2.03 2.03"]}, "curves_in_HSE06": {"columns": "x | Q in u½Å | the cell's energy in eV above its own minimum, of v_Ga–H_i(0) | of v_Ga–H_i(-1). Brackets mark a point that the curve leaves out, as one charge's electrons are changing their state there or before it, and a dash one that wasn't obtained.", "points": ["-1.40 | -3.70 | 2.643 | –", "-1.08 | -2.85 | 1.436 | –", "-0.74 | -1.96 | 0.627 | –", "-0.39 | -1.03 | 0.161 | (2.059)", "0.00 | 0.00 | 0.000 | 1.221", "0.25 | 0.66 | 0.059 | 0.682", "0.50 | 1.32 | 0.224 | 0.299", "0.75 | 1.98 | 0.468 | 0.074", "1.00 | 2.64 | (0.705) | 0.000", "1.34 | 3.54 | (0.903) | 0.136", "1.72 | 4.55 | – | 0.595", "2.12 | 5.58 | – | 1.395", "2.53 | 6.68 | – | 2.594"]}, "host_crystal": {"primitive_cell_Å": ["0.0000 3.0398 0.0000", "-1.3888 0.0000 5.6410", "6.1283 -1.5199 0.0022"], "supercell_matrix": [[-2, -2, -1], [-4, 1, 0], [1, -1, -2]], "nearest_image_Å": 12.6, "means_over_directions_in_r²SCAN": {"optical_permittivity": 3.78, "static_permittivity": 11.0, "mean_longitudinal_optical_phonon_meV": 80}, "masses_of_one_band_and_valley_in_HSE06": {"electron": {"density_of_states": 0.27, "harmonic_mean": 0.27}, "hole": {"density_of_states": 3.7, "harmonic_mean": 3.6}}}, "notes_on_the_results": {"notes_with_values_in_HSE06_unless_they_name_another_method": ["This v_Ga–H_i(0) lies 0.04 eV above the lowest that was found at that charge. The level between the two charges' lowest states is at 1.10 eV from the valence band's edge.", "v_Ga–H_i(0) is never the lowest charge (a negative U), by at least 0.43 eV: +1 and -1 are equal at 1.53 eV from the valence band's edge.", "In the search for starts v_Ga–H_i(0) had another spin within 0.1 eV, so its spin is undecided.", "In HSE06 and DD-r²SCAN the carrier changes its orbital on the defect between the minima. The curves keep to one orbital, so barriers beyond that change are less sure."]}, "run_times": ["HSE06 relaxation and search for lower electronic states in our DFT code, 3 runs (170 atoms): 27 to 45 s each on one H100.", "HSE06 in our DFT code: both charges' relaxations, the points of both curves, and the searches for lower electronic states (170 atoms): 253 s on one H100.", "HSE06 relaxation of the perfect supercell, and band edges in the primitive cell, in our DFT code (170 atoms): 19 s on one H200.", "HSE06 electron–phonon couplings with the band edges in our DFT code (170 atoms): 236 s on one H100.", "DD-r²SCAN in our DFT code: both charges' relaxations, the points of both curves, and the searches for lower electronic states (170 atoms): 401 s on one H100.", "DD-r²SCAN relaxation of the perfect supercell, and band edges in the primitive cell, in our DFT code (170 atoms): 17 s on one H200.", "HISS in our DFT code: both charges' relaxations, the points of both curves, and the searches for lower electronic states (170 atoms): 365 s on one H100.", "HISS relaxation of the perfect supercell, and band edges in the primitive cell, in our DFT code (170 atoms): 51 s on one H200.", "r²SCAN in our DFT code: both charges' relaxations, the points of both curves, and the searches for lower electronic states (170 atoms): 1,236 s on 32 vCPUs (AMD EPYC 9755).", "r²SCAN relaxation of the perfect supercell, and band edges in the primitive cell, in our DFT code (170 atoms): 20 s on 32 vCPUs (AMD EPYC)."]}